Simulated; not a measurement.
{"formula": "Ba9In4N", "space_group": "I4/m", "property": "plasma frequency and Fermi velocity", "method": {"name": "r²SCAN", "program": "The DFT code and BoltzTraP2 26.3.1", "known_error": "In our tests on 28 metals, its plasma frequencies missed the measured ones by 13% in the median and were mostly too high, most of all in the magnets Fe and FeSn, at 1.7 and 2.6 times the measured."}, "notes": ["BoltzTraP2 interpolated the bands from 2130 irreducible k-points. The sums over the Fermi surface are at 300 K, without spin–orbit coupling. The plasma frequency is Drude's, unscreened. All electrons are taken to have one mean free path λ, which isn't calculated. Correlations that make electrons heavier are left out.", "These are the figures of the magnetic order that is given, and can change much with that order."], "caution": "The crystal's structure or ground state is in some doubt; see the notes after the results.", "values": {"plasma_frequency_eV": 1.41, "rms_fermi_velocity_1e5_m_per_s": 2.03, "resistivity_times_mean_free_path_1e-16_ohm_m2": 57.0, "lowest_plasma_frequency_eV": 1.39, "highest_plasma_frequency_eV": 1.46, "resistivity_times_mean_free_path_along_best_axis_1e-16_ohm_m2": 48.0, "resistivity_times_mean_free_path_along_worst_axis_1e-16_ohm_m2": 62.9}, "structure": {"cell": {"a": 14.096, "c": 5.958}, "sites": [["Ba", "2a", 0, 0, 0], ["Ba", "8h", 0.1126, 0.3614, 0], ["Ba", "8h", 0.3331, 0.5898, 0], ["In", "8h", 0.1123, 0.7583, 0], ["N", "2b", 0, 0, 0.5]], "relaxed_in": "r²SCAN", "starting_structure": "a calculated one, made by putting other elements into a structure from the Materials Project or the Crystallography Open Database and relaxing it with the learned potential PET-OMat"}, "ground_state": {"method": "r²SCAN", "program": "dft", "energy_above_hull_meV_per_atom": 18, "magnetic_order": "antiferromagnetic"}, "notes_on_the_results": {"notes": ["The plasma frequency is 1.39 eV in the ab plane and 1.46 along c, with a root mean square of 1.41. On their own k-mesh, these sums have 0.78 states per eV and atom at the Fermi level.", "The resistivity times λ is 62.9 × 10⁻¹⁶ Ω m² in the ab plane and 48.0 along c, with a harmonic mean of 57.0.", "The remaining notes are on the crystal's structure and ground state.", "DFT often gives a metal weak moments that the real one lacks, so this one's may not be real."]}, "run_times": {"this_property": ["r²SCAN single point with band energies, 11 runs (14 atoms, 160 k-points, spin-polarised): from 66 s (bands at 50 k-points) to 3.0 min (bands at 710 k-points) on 16 vCPUs (AMD EPYC), summing to 23 min.", "BoltzTraP2, band interpolation and Boltzmann transport, 5 runs (14 atoms, 18 bands): from 3 s (50 irreducible k-points) to 35 s (2,130 irreducible k-points) on 4 vCPUs, summing to 54 s.", "Together these used 6.2 vCPU-hours."]}}